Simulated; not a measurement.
{"formula": "SrAuO2", "space_group": "C2/m", "property": "electronic permittivity and Born charges", "method": {"name": "HSE06 perturbation theory, with the ions held, on the structure from r²SCAN", "program": "dft", "known_error": "In our tests of HSE06 on 19 crystals without moments, the electronic permittivity was typically 2% from the measured one, and at worst 35% too low."}, "notes": ["The indices and the reflectance, at normal incidence, hold well below the gap and above the vibrations, and the polarisability is by Clausius and Mossotti's relation. A single permittivity is a mean over directions, and the single index and the reflectance follow from the mean electronic permittivity. The principal indices are listed lowest first, and the birefringence is their spread.", "Tensors have x along a and y in the plane of a and b, and a Born tensor is that of the atom at its site's listed position, with a row for each direction of the field. An element's sites are numbered in the structure's order.", "The structure's stability wasn't tested in HSE06.", "The values leave out spin–orbit coupling.", "The remaining notes are on the crystal's structure and ground state.", "In our tests on compounds of Rh, Ir, Pd, Pt or Au with oxygen or a halogen, the gap in r²SCAN was typically 30 to 50% narrower than HSE06's, which may itself be too wide."], "values": {"electronic_permittivity": 5.18, "refractive_index": 2.28, "principal_refractive_indices": [2.0, 2.401, 2.404], "birefringence": 0.405, "reflectance_below_the_gap": 0.152, "electronic_polarisability_Å3_per_formula_unit": 8.79, "electronic_permittivity_tensor": [[5.67, 0, 0.43], [0, 5.76, 0], [0.43, 0, 4.11]], "born_charges_e": [{"site": "Sr", "mean": 2.72, "tensor": [[2.45, 0.23, 0.03], [0.5, 2.96, 0.13], [0.01, 0.27, 2.76]]}, {"site": "Au1", "mean": 2.13, "tensor": [[2.79, 0, 1.41], [0, 2.91, 0], [0.98, 0, 0.67]]}, {"site": "Au2", "mean": 0.48, "tensor": [[1.66, 0, -1.37], [0, -0.17, 0], [-0.69, 0, -0.04]]}, {"site": "O1", "mean": -2.16, "tensor": [[-1.56, 0, 0.05], [0, -3.28, 0], [0.04, 0, -1.65]]}, {"site": "O2", "mean": -1.86, "tensor": [[-3.11, 0, -0.1], [0, -1.05, 0], [-0.19, 0, -1.42]]}]}, "structure": {"cell": {"a": 7.088, "b": 9.851, "c": 3.624, "beta": 89.94}, "sites": [["Sr", "4e", 0.25, 0.25, 0], ["Au", "2c", 0, 0, 0.5], ["Au", "2d", 0, 0.5, 0.5], ["O", "4h", 0, 0.2058, 0.5], ["O", "4i", 0.2508, 0, 0.7725]], "relaxed_in": "r²SCAN", "starting_structure": "a calculated one from the Materials Project"}, "ground_state": {"method": "r²SCAN", "program": "dft", "energy_above_hull_meV_per_atom": 49, "magnetic_order": "none"}, "run_times": {"this_property": ["HSE06 single point (8 atoms, 32 k-points): 11 s on 16 vCPUs (AMD EPYC).", "HSE06 DFPT permittivity and Born charges with their ground state (8 atoms, 32 k-points, 256-point k-mesh for the field's response in a reduced basis, 600-point k-mesh for the sum of the electric susceptibility, 16-point k-mesh for the exact exchange in that response): 15 min on 32 vCPUs (AMD EPYC).", "Together these used 8.2 vCPU-hours."]}}